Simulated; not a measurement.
{"title": "C₂H₅* → C₂H₅(g), at a surface In atom on InP(110)", "sort": "desorption of a radical", "process": "epitaxy on InP from the vapour, or its doping, pretreatment or contamination", "equation": "C₂H₅* → C₂H₅(g)", "surface": "InP(110): unreconstructed, and the face of cleavage rather than the usual one of growth. It is clean but for the reacting site. The site is two bonded surface atoms (In and P), of which the first bears C₂H₅ and the second nothing. The step takes place at the first of those two atoms. In the equation, * marks a group on the surface.", "series": [{"series": "desorption of a radical, as the reaction changes (crystal: InP; face: (110); cover of the other sites: none; other atom's group: nothing; at a surface In atom)", "what_changes": "the reaction", "here": "C₂H₅* → C₂H₅(g)"}, {"series": "desorption of a radical, as the face changes (reaction: C₂H₅* → C₂H₅(g); crystal: InP; cover of the other sites: none; other atom's group: nothing; at a surface In atom)", "what_changes": "the face", "here": "(110)"}, {"series": "desorption of a radical, as the crystal changes (reaction: C₂H₅* → C₂H₅(g); face: (110); cover of the other sites: none; other atom's group: nothing)", "what_changes": "the crystal", "here": "InP, at a surface In atom"}], "method": {"slab": "The slab has 5 atomic layers, and was built at the bulk's r²SCAN+rVV10 lattice constants. Its lowest layer is held, as is the underside's ending of H. The top's reconstruction and cover were chosen, and weren't tested against others. For this record DFT relaxed all but the 24 held atoms of the slab's 79 (In₃₀P₃₀C₂H₁₇), in a periodic cell of 12.49 by 11.77 Å at 90° (1.47 nm²) that is 27.5 Å high.", "dft": "Plane-wave PAW DFT in our DFT code, with a cutoff of 510 eV (around which the plane waves fade out), a 2×2 mesh of k-points shifted from Γ by 0.5 and 0.5 of a step, Gaussian smearing of 0.02 eV and a dipole correction. Each gas is one molecule in a box, at the same cutoff. Structures were converged on r²SCAN+rVV10's own forces, to 0.03 eV/Å unless a doubt says otherwise, by our optimiser, in which a learned potential only chooses the next point. Each energy is then a single point with a search for lower electronic states, magnetic ones included. The values in HSE06-D3(BJ), rev-vdW-DF2, RPBE and ωB97M-V are such single points on r²SCAN+rVV10's structures, and not those methods' own minima or saddles. RPBE has no dispersion term, so can put a state that dispersion binds, as it does a large adsorbed molecule, far too high.", "search": "Where a state's sites or forms were searched, that was done with the potential PET-MAD (PET-MAD-S 1.6, learned from r²SCAN without spin), with D3(BJ) added. DFT relaxed the lowest few, and its lowest is given, passing over any that were seen to have split or swapped atoms. A lower form may exist."}, "known_errors": ["Too few measurements were found to check this sort of step. Against the measured barrier to methyl's desorption from GaAs(001), whose face and coverage needn't be ours, r²SCAN+rVV10 was 0.37 eV too low (19% of its size). On the same structures the error was 0.26 eV (13%) in HSE06-D3(BJ), 0.36 eV (18%) in rev-vdW-DF2, 0.74 eV (38%) in RPBE.", "On our structures, mostly of non-metals, VASP's single points repeated 133 of r²SCAN+rVV10's barriers to 0.008 eV on average (1% of their mean size), and 159 reaction energies to 0.012 eV (1%). A finer k-mesh moved such values by under 0.01 eV on average (under 1%), and by 0.17 eV at most.", "Energies are electronic ones, extrapolated to no smearing, with no zero-point, thermal or entropy terms and no spin–orbit coupling. They hold for this slab and coverage, and the slab's size wasn't varied for this case."], "values": [{"quantity": "desorption energy", "definition": "The energy that it takes to break the In–C bond and carry the radical to the gas, with the surface relaxed before and after. No path between the two was calculated.", "eV": {"r²SCAN+rVV10": 0.8, "HSE06-D3(BJ)": 0.89, "rev-vdW-DF2": 0.9, "RPBE": 0.44}, "agreement": "The slab's 3 methods with dispersion agree on the sign, and span 0.10 eV, or 12% of r²SCAN+rVV10's value. RPBE, without dispersion, has the same sign as r²SCAN+rVV10."}], "states": {"about": "All of these are r²SCAN+rVV10's, unless a key names another method. An atom's number is its place in the cell, and a bonded neighbour is any atom within about 1.3 times the sum of the covalent radii, which at a saddle can be a mere contact. Atoms' moments are Hirshfeld's. A slab's gap and edges are those of the whole thin slab at its k-points, surface states and underside included, so they aren't the material's own. Those points omit Γ, so they can overstate even the slab's gap, and serve only to compare states. Where a molecule has no bound empty level, its LUMO is a state of its box. The dipole is the whole cell's, and is positive where its positive end is on top.", "each": [{"state": "the surface before", "formula": "In₃₀P₃₀C₂H₁₇", "forms_relaxed_by_dft": 2, "bonded_neighbours_Å": {"In8": "C73 2.18, P5 2.54, P20 2.59, P4 2.68", "C73": "H79 1.09, H78 1.09, C74 1.52, In8 2.18"}, "bader_charges_e": {"In8": 1.02, "C73": -0.31}, "moments_muB": {"cell": 1.0, "P4": 0.71}, "gap_eV": {"r²SCAN+rVV10": 0.75, "HSE06-D3(BJ)": 1.21}, "band_edges_from_the_vacuum_eV": {"r²SCAN+rVV10": {"highest_filled": -5.51, "lowest_empty": -4.75}, "HSE06-D3(BJ)": {"highest_filled": -5.73, "lowest_empty": -4.52}}, "dipole_e_Å": 0.04, "positions_Å": "P4 2.17 4.51 15.58; P5 6.27 4.12 16.01; In8 4.44 5.88 15.93; P20 4.17 7.21 13.72; C73 4.16 7.02 17.77; C74 4.07 6.11 18.99; H78 5.00 7.71 17.84; H79 3.25 7.62 17.64"}, {"state": "the surface after", "formula": "In₃₀P₃₀H₁₂", "forms_relaxed_by_dft": 2, "bonded_neighbours_Å": {"In8": "P5 2.51, P4 2.51, P20 2.52"}, "bader_charges_e": {"In8": 0.87}, "gap_eV": {"r²SCAN+rVV10": 1.96, "HSE06-D3(BJ)": 2.37}, "band_edges_from_the_vacuum_eV": {"r²SCAN+rVV10": {"highest_filled": -5.62, "lowest_empty": -3.65}, "HSE06-D3(BJ)": {"highest_filled": -5.82, "lowest_empty": -3.45}}, "dipole_e_Å": -0.02, "positions_Å": "P4 2.08 4.15 15.97; P5 6.24 4.14 15.97; In8 4.16 5.39 15.32; P20 4.16 7.28 13.66"}, {"state": "C₂H₅ in the gas", "formula": "C₂H₅", "bonded_neighbours_Å": {"C1": "H6 1.08, H7 1.08, C2 1.48"}, "bader_charges_e": {"C1": -0.07}, "moments_muB": {"molecule": 1.0, "C1": 0.74}, "homo_lumo_gap_eV": {"r²SCAN+rVV10": 3.42, "HSE06-D3(BJ)": 4.01}}]}, "run_times": ["relaxations with the learned potential PET-MAD and D3(BJ), 2 runs (72 to 79 atoms): 19 to 46 s each on 8 vCPUs (AMD EPYC, Intel Xeon).", "r²SCAN+rVV10 relaxation in our DFT code, with the learned potential PET-MAD choosing the steps, 4 runs (72 to 79 atoms): 41 to 654 s each on 16 vCPUs (AMD EPYC, Intel Xeon 6975P-C).", "r²SCAN+rVV10 single point in our DFT code, with a search for lower electronic states, 4 runs (72 to 79 atoms): 69 to 206 s each on 16 vCPUs (AMD EPYC, Intel Xeon).", "rev-vdW-DF2 single point in our DFT code, with a search for lower electronic states, 2 runs (72 to 79 atoms): 60 to 116 s each on 16 vCPUs (AMD EPYC).", "RPBE single point in our DFT code, with a search for lower electronic states, 2 runs (72 to 79 atoms): 41 to 103 s each on 16 vCPUs (AMD EPYC).", "HSE06-D3(BJ) single point in our DFT code, with a search for lower electronic states (79 atoms): 21 s on one H100.", "HSE06-D3(BJ) single point in our DFT code, with a search for lower electronic states (72 atoms): 20 s on one H200.", "ωB97M-V single point in our DFT code, with a search for lower electronic states (72 atoms): 55 s on one H200.", "r²SCAN+rVV10 relaxation of a molecule in our DFT code, with the learned potential PET-MAD choosing the steps (7 atoms): 41 s on 8 vCPUs (AMD EPYC).", "r²SCAN+rVV10 single point of a molecule in our DFT code, with a search for lower electronic states (7 atoms): 25 s on 8 vCPUs (AMD EPYC).", "rev-vdW-DF2 single point of a molecule in our DFT code, with a search for lower electronic states (7 atoms): 16 s on 8 vCPUs (AMD EPYC).", "RPBE single point of a molecule in our DFT code, with a search for lower electronic states (7 atoms): 10 s on 8 vCPUs (AMD EPYC).", "HSE06-D3(BJ) single point of a molecule in our DFT code, with a search for lower electronic states (7 atoms): 13 s on 8 vCPUs (AMD EPYC).", "ωB97M-V single point of a molecule in our DFT code, with a search for lower electronic states (7 atoms): 29 s on 8 vCPUs (AMD EPYC)."]}